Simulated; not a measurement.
{"formula": "Ta6Fe5Co", "space_group": "Immm", "property": "electric field gradients and quadrupole couplings", "method": {"name": "r²SCAN", "program": "dft", "known_error": "In our tests on 74 crystals, none a known magnet or with a U, 83 quadrupole couplings lay typically 10% from the measured ones, but small ones can be far off, and in four salts with nearly degenerate d orbitals Fe's Mössbauer splittings were mostly 1.6 to 3 times too large."}, "notes": ["The gradients are for atoms at rest. Vzz is the tensor's principal value of largest size. A coupling is the size of eQVzz/h, for the isotope's tabulated quadrupole moment Q (Stone, IAEA, INDC(NDS)-0833, 2021). A site's number counts its element's sites in the structure's order.", "Spin–orbit coupling is left out, which can move the gradients at and beside Ta. In our tests it moved some heavy elements' by next to nothing, and Bi's in Bi₂Se₃ by over half.", "The gradients are those of the magnetic state, whose order, uneven filling of the orbitals or slight distortion can give a site a gradient or an asymmetry that the structure's symmetry forbids. Where it makes a site's atoms differ, the largest is given. An NQR line leaves out the hyperfine field of that order, which would split it.", "The remaining notes are on the crystal's structure and ground state.", "r²SCAN puts the magnetic metals Cr, Fe and Co too low in energy beside many of their compounds, so one that has been made can seem unstable, most of all where that element is among its competing phases.", "r²SCAN can give a metal moments that are too large, or that the real one lacks, and can choose the wrong order."], "caution": "Some of these results are doubtful; see the notes after them.", "structure": {"cell": {"a": 4.33, "b": 6.131, "c": 12.986}, "sites": [["Ta", "4g", 0, 0.2482, 0], ["Ta", "8l", 0, 0.2509, 0.3326], ["Fe", "2b", 0, 0.5, 0.5], ["Fe", "4i", 0, 0, 0.1672], ["Fe", "4j", 0.5, 0, 0.3353], ["Co", "2c", 0.5, 0.5, 0]], "relaxed_in": "r²SCAN", "starting_structure": "a calculated one from the Alexandria database"}, "values": {"sites": {"Ta1": {"Vzz_1e21_V_per_m2": 2.24, "asymmetry": 0.69, "isotope": "181Ta", "quadrupole_coupling_size_MHz": 172, "highest_NQR_line_MHz": 34.9}, "Ta2": {"Vzz_1e21_V_per_m2": 1.96, "asymmetry": 0.25, "isotope": "181Ta", "quadrupole_coupling_size_MHz": 150, "highest_NQR_line_MHz": 31.9}, "Fe1": {"Vzz_1e21_V_per_m2": 0.13, "asymmetry": 0.21}, "Fe2": {"Vzz_1e21_V_per_m2": null}, "Fe3": {"Vzz_1e21_V_per_m2": null}, "Co": {"Vzz_1e21_V_per_m2": 0.35, "asymmetry": 0.14, "Vzz_axis": "along b", "isotope": "59Co", "quadrupole_coupling_size_MHz": 3.59, "highest_NQR_line_MHz": 0.767}}}, "ground_state": {"method": "r²SCAN", "program": "dft", "energy_above_hull_meV_per_atom": 43, "magnetic_order": "ferromagnetic"}, "notes_on_the_results": {"notes": ["In 10²¹ V/m², Vzz comes out as −0.14 (asymmetry 0.32) at Fe2 and +0.12 (asymmetry 0.04) at Fe3. That isn't given as a value, since it changes much with the k-points.", "At Co, a coarser mesh of k-points changes the gradient by 8%.", "By Löwdin's projections, Co's d orbitals hold 7.70 electrons, and dxy + dx²−y² − (dxz + dyz)/2 − dz² is +0.01, with z along the axis of Vzz. These counts move charge from anions to cations, so they compare only between sites with like neighbours, and to about 0.03 electron. A positive imbalance makes Vzz more positive, but uneven p orbitals, which aren't counted, often outweigh it.", "At Ta1, Ta2 and Fe1, a coarser mesh of k-points may change the gradient by up to a quarter, or by 0.04 × 10²¹ V/m² where it is small."]}, "run_times": {"this_property": ["r²SCAN single point with electric field gradients, 2 runs (12 atoms, spin-polarised): 45 s (540 k-points) and 68 s (1,125 k-points) on 16 vCPUs.", "r²SCAN single point (12 atoms, 576 k-points, spin-polarised): 80 s on 16 vCPUs (Intel Xeon).", "Together these used 51 vCPU-minutes."]}}